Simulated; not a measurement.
{"property": "core-level binding energies and their shifts (XPS)", "surface": "bare hexagonal La₂O₃(0001)", "species": "MeOH (methanol), after a reaction on the surface. It is split into CH3O (bonded to the surface's La) and H (bonded to the surface's La and O). Within the adsorbate 1 O–H bond opened. Within the slab 1 La–O bond formed.", "structure_from": "r²SCAN+rVV10 in our DFT code relaxed it, after a search with a learned potential. That search was for the whole adsorbate and met this product on the way, so other products may lie lower, and the barrier to it wasn't calculated. In that functional it lies at -0.95 eV from the clean slab and the free adsorbate.", "series": ["Core levels of the products of the adsorption of water and the alcohols, ROH, on bare hexagonal La₂O₃(0001), changing the group R", "Core levels of the products of the adsorption of MeOH on bare oxides, changing the oxide", "Core levels of the products of the adsorption of MeOH on hexagonal La₂O₃(0001), changing how the surface is ended"], "slab": "The slab was cut from the bulk crystal, with 2 layers of five planes, of which the lowest is held. Its back is bare and relaxed. Here its cell has 55 O, 36 La, C and 4 H in all, on 1.20 nm², which makes 0.83 of the added species per nm².", "definition": "A binding energy is the energy that takes one electron out of that atom's core shell, with the other electrons relaxed and the nuclei held, as in the main line of an X-ray photoelectron spectrum (XPS). It counts from the clean face's vacuum level, with the substrate's own lines held where they are on the clean face, as spectra are aligned in practice. A measured spectrum counts from the sample's Fermi level, and so lies several eV lower, so it's the distances between the lines here, the substrate's included, that compare with one. A shift is this line less the other, so that a positive one is a higher binding energy. Its initial-state part is the change in the depth of the shell's Kohn–Sham level without a hole, and its final-state part is the rest, which is negative where the hole is better screened. Satellites, multiplets and vibrations are left out.", "method": "Plane-wave PAW DFT in VASP 6.6.1, in r²SCAN, HSE06 and PBEsol, all on that one structure, with a cutoff of 450 eV, real-space projectors, Gaussian smearing of 0.05 eV, the Γ point, and the Coulomb kernel cut off across the vacuum. The PAW files are O, La, C and H. Each energy is the difference of two self-consistent total energies, with and without the hole (ΔSCF). The hole is spherical and has no spin, and the rest of the core is frozen. The runs have no spin. The electron leaves the slab. Our own classical correction turns the thin slab, with a hole in every cell, into a thick solid with one hole. It treats the hole as a charge in a layered dielectric (after Komsa and Pasquarello, Phys. Rev. Lett. 110, 095505, 2013), whose permittivity is the slab's own answer to a field in r²SCAN. With a hole the bands' fillings are held, with few or no empty bands, so VASP's warnings of too few bands and of their order are expected. The energy is minimised until a step gains under 3 meV, or for at most 16 steps (twice, if those still gain over 30), in PBEsol from the ground state's orbitals, and then in each other functional from the last one's. That aims at the state which grows out of the ground state, though where the hole pulls an empty level down, electrons can drift into it. Charges are Bader's, from critic2, and count the hole's own. They're only a rough guide to a shift, since a hole makes its atom's basin swell, and the border between two atoms of one element moves easily. So a species' gain of Bader electrons overstates what the hole draws from the slab, most of all where its atom is bonded to the surface. A bond here is a distance within about 0.4 Å of the sum of two covalent radii.", "scale": "The calculation gives only differences, so each functional is made to match one measured line of each element, which no shift depends on: O 1s at 539.9 eV in H2O gas (as given by Ozaki et al., 2016); C 1s at 290.84 eV in CH4 gas (as given by Wang and Chong, 2025).", "known_errors": "Our lab check was on OH, water and small molecules on oxides, half of them on TiO₂. r²SCAN missed 14 measured shifts between two lines of one element in one sample by 0.30 eV on average, or 11% of their mean size (HSE06 by 0.31 eV and PBEsol by 0.29 eV), and by 1.1 at most, and had the right sign in 14 of the 14 of 0.2 eV or more. It missed 4 distances between lines of unlike elements by 0.34 eV on average, or 0.16% (HSE06 by 0.26 eV and PBEsol by 0.53 eV), and by 0.5 at most. That met our own marks. It had no case like this one, with such a species on this sort of substrate, so these values' errors may be larger. On the molecules by which we chose the PAW files, r²SCAN's shifts differed on average from those of all-electron PySCF, whose whole core relaxes, by 0.03 eV for O (2%; 8 molecules; 0.05 eV in the final-state part alone) and 0.05 eV for C (1%; 10 molecules; 0.03 eV in the final-state part alone). In tests on a few insulators and semiconductors, a line moved by 0.03 eV on average and 0.16 at most with the holes twice as far apart, at the same coverage (21 holes, in PBEsol); by 0.03 eV on average and 0.10 at most with a thicker slab (9 holes, in PBEsol); by 0.01 eV on average and 0.08 at most with a finer k-mesh (15 holes, in PBEsol); by 0.03 eV on average and 0.13 at most with a cutoff of 600 eV and exact projectors (9 holes, in r²SCAN). Between our thin slabs of one compound, the distance of the substrate's own lines from each other varies by up to about 0.4 eV (0.7 in SrTiO₃). No shift of a surface species from a free molecule was checked against measurements, and such a one also has the error of the face's vacuum level. The lines are for this coverage, and include the field of the species in the other cells. In three PBEsol tests outside metals, a quarter of the coverage moved a line by 0.14 to 0.37 eV, or 14 to 27% of the species' change to the vacuum level. A line also depends on its structure: bonds 0.02 Å shorter moved one molecule's Hf 4f by 0.22 eV.", "not_calculated": "La's line, which charge transfer splits in two.", "substrate": {"about": "Its own lines are of a hole on one atom near the clean slab's middle, which is only 5 Å under its outermost atoms, moved by their initial-state shifts to the mean of that element's atoms there.", "doubt": "The energy of the hole in O was slow to settle, so such a line, and the shifts from it, are less sure.", "binding_energy_eV": {"O 1s": {"r²SCAN": 533.14, "HSE06": 533.09, "PBEsol": 533.43}}, "electronic_permittivity_in_the_slab's_middle_in_r²SCAN": 4.4, "change_of_the_vacuum_level_from_the_clean_face's_in_r²SCAN_eV": -0.1}, "lines": [{"line": "O 1s", "atom": "O1", "which_is": "O in CH3O, bonded to C, and to 3 La of the surface", "atoms_like_it_with_itself": 1, "bond_lengths_ang": {"C": [1.39], "surface La": [2.54, 2.86, 2.93]}, "hydrogen_bonds": ["accepted from O, 1.76 Å from the H"], "height_over_the_clean_face's_outermost_heavy_atom_ang": 1.1, "doubt": "Its energy was slow to settle, as La₂O₃'s is without a hole too, and so is a little less sure.", "binding_energy_eV": {"r²SCAN": 535.03, "HSE06": 534.99, "PBEsol": 535.2}, "shifts": [{"from": "the substrate's own line", "eV": {"r²SCAN": 1.89, "HSE06": 1.9, "PBEsol": 1.78}, "initial-state_part_in_r²SCAN_eV": 0.77, "final-state_part_in_r²SCAN_eV": 1.12}, {"from": "free MeOH's O bonded to H and C", "eV": {"r²SCAN": -4.07, "HSE06": -4.11, "PBEsol": -3.98}, "initial-state_part_in_r²SCAN_eV": -1.2, "final-state_part_in_r²SCAN_eV": -2.87}], "in_r²SCAN": {"bader_charge_without_and_with_the_hole_e": [-1.27, -0.74], "species'_gain_of_bader_electrons_with_the_hole": 0.23, "correction_for_the_hole's_images_already_included_eV": 3.0}}, {"line": "C 1s", "atom": "C2", "which_is": "C in CH3O, bonded to 3 H and O, and to La of the surface", "atoms_like_it_with_itself": 1, "bond_lengths_ang": {"H": [1.1, 1.11, 1.11], "O": [1.39], "surface La": [3.01]}, "height_over_the_clean_face's_outermost_heavy_atom_ang": 2.1, "doubt": "Its energy was slow to settle, as La₂O₃'s is without a hole too, and so is a little less sure.", "binding_energy_eV": {"r²SCAN": 290.78, "HSE06": 290.82, "PBEsol": 290.73}, "shifts": [{"from": "free MeOH's C bonded to 3 H and O", "eV": {"r²SCAN": -1.72, "HSE06": -1.7, "PBEsol": -1.75}, "initial-state_part_in_r²SCAN_eV": 0.03, "final-state_part_in_r²SCAN_eV": -1.75}], "in_r²SCAN": {"bader_charge_without_and_with_the_hole_e": [0.58, -0.56], "species'_gain_of_bader_electrons_with_the_hole": 0.18, "correction_for_the_hole's_images_already_included_eV": 3.15}}, {"line": "O 1s", "atom": "O3", "which_is": "surface O bonded to H and 3 La", "atoms_like_it_with_itself": 1, "bond_lengths_ang": {"H": [0.98], "La": [2.36, 2.57, 2.63]}, "hydrogen_bonds": ["donated to O, 1.76 Å from the H"], "height_over_the_clean_face's_outermost_heavy_atom_ang": 0.4, "doubt": "Its energy was slow to settle, as La₂O₃'s is without a hole too, and so is a little less sure.", "binding_energy_eV": {"r²SCAN": 535.29, "HSE06": 535.3, "PBEsol": 535.36}, "shifts": [{"from": "the substrate's own line", "eV": {"r²SCAN": 2.15, "HSE06": 2.21, "PBEsol": 1.94}, "initial-state_part_in_r²SCAN_eV": 1.06, "final-state_part_in_r²SCAN_eV": 1.09}], "in_r²SCAN": {"bader_charge_without_and_with_the_hole_e": [-1.41, -0.85], "correction_for_the_hole's_images_already_included_eV": 2.85}}, {"line": "O 1s", "atom": "O4", "which_is": "surface O bonded to 4 La", "atoms_like_it_with_itself": 1, "bond_lengths_ang": {"La": [2.29, 2.34, 2.37, 2.77]}, "height_over_the_clean_face's_outermost_heavy_atom_ang": -0.7, "doubt": "Its energy was slow to settle, as La₂O₃'s is without a hole too, and so is a little less sure.", "binding_energy_eV": {"r²SCAN": 533.1, "HSE06": 533.07, "PBEsol": 533.39}, "shifts": [{"from": "the substrate's own line", "eV": {"r²SCAN": -0.04, "HSE06": -0.02, "PBEsol": -0.04}, "initial-state_part_in_r²SCAN_eV": -0.18, "final-state_part_in_r²SCAN_eV": 0.14}], "in_r²SCAN": {"bader_charge_without_and_with_the_hole_e": [-1.36, -0.84], "correction_for_the_hole's_images_already_included_eV": 2.72}}], "agreement_of_the_functionals": {"shifts_whose_sign_they_agree_on": 4, "shifts_whose_sign_they_disagree_on": 0, "other_shifts_within_0.1_eV_of_zero_in_one_or_more": 1, "their_mean_span": "0.12 eV, or 6% of the shifts' mean size"}, "clean_face's_top_atoms'_binding_energies_in_r²SCAN_eV": ["O bonded to 3 La, 0.0 Å deep: 533.11", "O bonded to 6 La, 2.1 Å deep: 532.89"], "structure": {"about": "In Å, with z along the outward normal. The atoms with lines are numbered, and the rest of the species and the slab's nearest atoms follow.", "cell_ang": [[11.786, 0.0, 0.0], [-5.893, 10.207, 0.0], [0.0, 0.0, 24.0]], "atoms": ["O1 0.00 0.00 0.00", "C2 0.13 -0.94 1.01", "O3 -0.37 2.39 -0.67", "O4 1.72 -1.32 -1.82", "H 0.96 -1.66 0.82", "H 0.35 -0.50 1.99", "H -0.80 -1.53 1.14", "H -0.27 1.74 0.05", "La 3.71 -2.45 -1.77", "La 1.64 1.01 -1.66", "La -0.32 4.50 -1.73", "La -0.41 -2.33 -1.60", "La -2.29 0.93 -1.57", "O -2.41 -1.31 -1.01", "La 1.67 -1.27 -4.59", "O 3.82 0.02 -3.24", "O 1.68 -3.83 -3.25", "O -0.55 0.08 -3.12", "O 1.53 3.16 -3.09", "O -2.19 3.29 -3.15"]}, "run_times": ["the ground state of a slab in VASP, in PBEsol and then r²SCAN and then HSE06, with its answer to a field (96 atoms): 3,763 s on 16 vCPUs (AMD EPYC).", "a core hole of a slab in VASP, in PBEsol and then r²SCAN and then HSE06, 4 runs (96 atoms): 1,741 to 2,562 s each on 16 vCPUs (AMD EPYC, Intel Xeon)."]}